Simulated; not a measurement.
{"formula": "TaVW4", "space_group": "P4/mmm", "property": "Bader charges", "method": {"name": "r²SCAN, with Bader's analysis of the density", "program": "our DFT code", "known_error": "In our tests on over 100 crystals, our DFT code's and VASP's mean charges of an element differed by 0.01 e in the median, and by about 0.3 e at most, in perchlorates, where our DFT code's match a calculation with all the electrons."}, "notes": ["A Bader charge is not an oxidation state: in a salt it's usually smaller, and in an alloy it also counts how the atoms share the space.", "Our own script averages the atoms' charges, and gives any maximum of the density on a bond between two like atoms of a non-metal or metalloid to those atoms.", "Electrons between the atoms, as in an electride, count as an atom's unless the density has a maximum there.", "The values leave out spin–orbit coupling."], "structure": {"cell": {"a": 3.154, "c": 9.482}, "sites": [["Ta", "1a", 0, 0, 0], ["V", "1d", 0.5, 0.5, 0.5], ["W", "2g", 0, 0, 0.339], ["W", "2h", 0.5, 0.5, 0.1753]], "relaxed_in": "r²SCAN", "starting_structure": "a calculated one from the Alexandria database"}, "values": {"mean_charges_e": {"Ta": 0.71, "V": 0.8, "W": -0.38}, "mean_basin_volumes_Å3": {"Ta": 14.3, "V": 10.4, "W": 17.4}}, "ground_state": {"method": "r²SCAN", "program": "our DFT code", "energy_above_hull_meV_per_atom": 15, "magnetic_order": "none"}, "run_times": {"this_property": ["Our DFT code, r²SCAN single point with Bader charges (6 atoms, 968 k-points): 24 s on 4 vCPUs (AMD EPYC)."]}}